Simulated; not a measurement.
{"property": "migration barrier, by several methods", "host": "Al2O3", "host_structure": "corundum", "defect": "interstitial Hf", "charge": 4, "unpaired_electrons": 0, "definition": "The highest point of the lowest path that was found on which the guest can travel without end in at least one direction, counted from the defect's lowest form (a form is a relaxed local minimum), at a fixed charge and spin. As for diffusion in equilibrium, the path needn't pass through that form, though a guest that starts there has to get out of it first. The guest may take a host atom's site while that atom stays beside it (within 3.3 Å for the lowest form, unless the path has a lower one, and about 4.7 Å on the way, or 0.3 Å more in the larger cell). It leaves out the energy to form the defect, and any trapping at others. That path is r²SCAN's, for travel in all three dimensions. A rough first look in r²SCAN tried the charges +4, +3 and +2. This one was taken as the lowest of those over part of the gap. It needn't be the stable one at a given Fermi level.", "in_every_method": "The structures are r²SCAN's, in fixed supercells on the host's r²SCAN lattice, and the other methods' values are at those. A method shares the doubts of those that it builds on. There is no zero-point, thermal or spin–orbit term, and the two functionals have no added dispersion term. The values are for supercells with no spin polarisation, and a state with opposite moments on two parts of the defect can be lower. A charged cell has a uniform background, and no correction, which would nearly cancel in a barrier.", "check_against_measurements": "The only measured barriers of interstitials in oxides were of H, Li and He in TiO₂, SnO₂ and In₂O₃. The methods agreed far better with each other than with those. The search can miss a lower form or path, which no later method would mend, and a measured barrier can include trapping or be along a harder direction.", "methods": [{"method": "r²SCAN", "program": "dft", "how": "Plane-wave PAW DFT, on the host's r²SCAN lattice, with the supercell fixed and all atoms free. Forms were relaxed from many starts and joined by climbing-image elastic bands, in r²SCAN at 420 eV, in 80 sites with one mean-value k-point. The search then went on from its low forms and hops in 270 sites with the Γ point. In all it took 189 relaxations and 150 bands in r²SCAN. r²SCAN's barrier is from single points on the deciding structures, at 520 eV with one mean-value k-point. Those runs were made earlier, and aren't among the times below.", "known_error": "It missed 5 measured barriers in oxides by 0.42 eV on average (at worst 1.16 too low).", "doubts": ["Some of these results are doubtful; see the notes after them."], "barrier_eV": 4.3, "notes_on_the_results": {"doubts": ["1 of the search's elastic bands or relaxations gave no result, which could hide a lower path."]}}, {"method": "HSE06", "program": "dft", "how": "r²SCAN's value, plus the change from r²SCAN to HSE06 in self-consistent single points, in 80 sites at 520 eV with one mean-value k-point.", "known_error": "It missed 5 measured barriers in oxides by 0.44 eV on average (at worst 1.17 too low).", "doubts": ["Some of these results are doubtful; see the notes after them."], "barrier_eV": 4.24, "notes_on_the_results": {"doubts": ["r²SCAN's value in the smaller cell, where this and the later corrections are taken, differs from the larger cell's by 0.27 eV."]}}, {"method": "RPA+ on r²SCAN's orbitals", "program": "dft", "how": "r²SCAN's value, plus the change from r²SCAN to exact exchange with random-phase correlation and a local short-range correction, evaluated once on r²SCAN's orbitals. That is for the whole cell of 80 sites at 500 eV, without the cores' correlation, at the one k-point (½, ½, 0).", "known_error": "It missed 5 measured barriers in oxides by 0.47 eV on average (at worst 1.16 too low). Another k-point moved its change by up to 0.24 eV in a test with a small gap, and by 0.03 or less in four others.", "barrier_eV": 4.45, "each_run_with_its_scf": ["5.4 minutes on 32 vCPUs, with 14 GiB", "6.5 minutes on 32 vCPUs, with 14 GiB"]}, {"method": "RPA+ on HSE06's orbitals", "program": "dft", "how": "HSE06's value, plus the change from HSE06 to exact exchange with random-phase correlation and a local short-range correction, evaluated once on HSE06's orbitals. That is for the whole cell of 80 sites at 500 eV, without the cores' correlation, at the one k-point (½, ½, 0).", "known_error": "It missed 5 measured barriers in oxides by 0.47 eV on average (at worst 1.16 too low). Other k-points moved its change by up to 0.05 eV in five hops in Si and Ge.", "barrier_eV": 4.44, "each_run_with_its_scf": ["6.5 minutes on 32 vCPUs, with 20 GiB", "6.7 minutes on 32 vCPUs, with 20 GiB"]}, {"method": "CCSD(T) embedded in RPA+", "program": "dft", "how": "The value in RPA+ on HSE06's orbitals, plus the change when coupled cluster with singles, doubles and perturbative triples replaces it for a region around the defect, in the same cell and at the same k-point. It keeps about 8 to 11 virtual natural orbitals for each occupied one, with an MP2 correction for more. The rest of the crystal stays in RPA+.", "known_error": "It missed 5 measured barriers in oxides by 0.46 eV on average (at worst 1.13 too low). A larger region or more virtual orbitals moved it by up to 0.03 eV in five simple closed-shell hops.", "why_null": "It wasn't run, since a region of whole shells, with all the nearest neighbours of the atoms that change, would have over about 48 occupied orbitals, the limit that was set for these machines' memory.", "barrier_eV": null}], "structures": {"about": "r²SCAN's places in the smaller cell, in Å, of the atoms near the change, at the minimum and then at the saddle, where like atoms are paired by nearness. The saddle needn't lie beside the minimum, so the arrows needn't show a single hop, and an atom's periodic image may be nearer to the guest than the place that is shown.", "unit_cell_ang": [[4.759, 0.0, 0.0], [-2.379, 4.121, 0.0], [0.0, 0.0, 12.995]], "supercell_ang": [[4.759, 8.242, 0.0], [-4.759, 8.242, 0.0], [0.0, -5.495, 8.663]], "atoms": ["Hf 0.00 0.00 0.00 → 0.96 -0.88 -0.33", "Al 2.37 -1.39 -0.68 → 2.38 -1.45 -2.55", "Al -2.54 1.41 1.92 → -0.18 0.23 1.73", "Al -2.56 1.43 -0.40 → -2.60 1.50 1.23", "O -3.34 2.72 0.67 → -3.45 2.89 0.59", "O -3.99 1.45 2.95 → -3.93 1.39 2.68", "O -1.09 1.55 0.71 → -0.86 1.54 0.74", "O 0.65 -1.23 -1.52 → 0.67 -1.47 -2.07", "O 3.92 -1.48 -3.62 → 3.81 -1.40 -3.63", "O -3.23 0.07 0.67 → -3.18 -0.10 0.63", "O -1.79 0.10 2.91 → -1.63 0.09 2.78", "O 3.01 -2.89 -1.49 → 2.98 -2.84 -1.57", "O -1.74 2.67 2.94 → -1.80 2.73 2.74", "O 1.78 -0.07 0.71 → 1.52 0.22 1.08", "O -4.04 1.37 -1.48 → -4.18 1.24 -1.50", "O 3.21 0.05 -1.49 → 2.99 -0.08 -1.49", "O -1.80 2.75 -1.47 → -1.76 2.84 -1.47", "O 0.76 1.37 2.76 → 0.61 1.40 2.96", "O -1.73 0.12 -1.46 → -1.59 -0.05 -1.63", "O -1.15 -1.44 0.70 → -0.79 -1.24 0.69", "O 3.75 -1.39 0.66 → 3.72 -1.29 0.82", "O 1.32 -2.72 -3.62 → 1.56 -2.71 -3.82", "O 1.51 -2.55 0.66 → 1.45 -2.55 0.72", "O 1.56 0.17 -3.61 → 1.58 0.01 -3.72", "O 0.61 -1.43 2.80 → 0.61 -1.30 2.86", "O 0.57 1.35 -1.52 → 0.68 1.12 -1.51", "Al -2.50 1.40 -2.71 → -2.49 1.37 -2.32", "Al -0.11 0.02 3.70 → -0.10 0.00 4.06", "Al 2.26 -1.34 -4.30 → 2.27 -1.31 -4.90", "Al 4.57 0.01 -0.13 → 4.54 -0.05 -0.15", "Al 2.24 -4.01 -0.14 → 2.29 -3.98 -0.20", "Al -0.13 2.82 2.03 → -0.15 2.92 1.99", "Al -4.89 2.78 2.02 → -4.85 2.84 1.97", "Al 2.31 -1.35 2.06 → 2.40 -1.30 2.11", "Al 2.25 -4.08 -2.84 → 2.28 -4.20 -2.84", "Al 4.65 -2.72 -2.35 → 4.73 -2.84 -2.07", "Al -4.96 2.83 -0.67 → -4.86 2.78 -0.70", "Al 4.63 0.01 -2.84 → 4.72 0.07 -2.84", "Al -2.51 -1.39 2.06 → -2.59 -1.37 2.02", "Al -0.09 0.05 -2.88 → -0.22 0.01 -2.90", "Al -2.57 -1.44 -0.68 → -2.49 -1.27 -0.71", "Al 2.28 1.43 -2.34 → 2.28 1.43 -2.34", "Al -0.07 2.90 -0.70 → -0.10 2.59 -0.66", "Al -0.11 -2.77 1.55 → -0.15 -2.79 1.61", "Al 2.32 1.45 1.56 → 2.42 1.62 1.57", "Al -0.13 -2.73 -2.33 → -0.28 -2.90 -2.44", "O -5.57 1.54 0.67 → -5.57 1.54 0.64", "O 1.28 2.74 0.65 → 1.33 2.80 0.73", "O 5.35 -1.20 -1.49 → 5.30 -1.24 -1.47", "O 3.91 -4.01 -3.63 → 3.96 -4.03 -3.56", "O -0.87 4.02 0.65 → -0.85 4.11 0.65", "O 0.82 -4.10 -1.47 → 0.81 -4.08 -1.56", "Al -4.88 0.02 3.72 → -4.87 0.07 3.62", "Al -2.49 4.17 3.71 → -2.48 4.16 3.68"]}, "run_times": ["r²SCAN single point, in the DFT code, 2 runs (81 atoms): 8 s each on 16 vCPUs (AMD EPYC).", "HSE06 single point, in the DFT code, 2 runs (81 atoms): 24 to 25 s each on 16 vCPUs (AMD EPYC).", "RPA+ single point on r²SCAN's orbitals, in the DFT code, 2 runs (81 atoms): 323 to 392 s each on 32 vCPUs (AMD EPYC).", "RPA+ single point on HSE06's orbitals, in the DFT code, 2 runs (81 atoms): 392 to 405 s each on 32 vCPUs (AMD EPYC)."]}